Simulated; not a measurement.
{"formula": "Mg2SeS", "space_group": "R-3m", "property": "spin–orbit splittings at the band edges", "method": {"name": "r²SCAN with spin–orbit coupling", "program": "dft", "known_error": "In our tests on 11 semiconductors with no atom heavier than tellurium, r²SCAN's split-off energies were typically 5% under the measured ones (in Carrier and Wei, arXiv:cond-mat/0403409), while its gaps are usually too narrow, and its spin splittings have had only one test against measurement (Sakano et al., arXiv:1205.3005)."}, "notes": ["The bands, and so the gap, were made self-consistent with spin–orbit coupling, with no atom moved.", "The crystal has an inversion, which with time reversal keeps every level twofold, so no band's spins are split.", "Coordinates of k are in the reciprocal axes of the conventional cell.", "The remaining notes are on the crystal's structure and ground state.", "The gap in r²SCAN is typically 20 to 30% too narrow, by our tests."], "caution": "Some of these results are doubtful; see the notes after them.", "values": {"r²SCAN_gap_without_the_coupling_eV": 2.65, "r²SCAN_gap_with_the_coupling_eV": 2.53, "valence_top_at": "Γ", "conduction_bottom_at": "zone-boundary point k = (0, 0.5, 1)", "valence_spin_splitting_meV": 0, "valence_spin_splitting_coefficient_α_eV_Å": 0, "conduction_spin_splitting_meV": 0, "conduction_spin_splitting_coefficient_α_eV_Å": 0}, "structure": {"cell": {"a": 3.775, "c": 18.5}, "sites": [["Mg", "6c", 0, 0, 0.2468], ["Se", "3a", 0, 0, 0], ["S", "3b", 0, 0, 0.5]], "relaxed_in": "r²SCAN", "starting_structure": "a calculated one from the Alexandria database"}, "ground_state": {"method": "r²SCAN", "program": "dft", "energy_above_hull_meV_per_atom": 19, "magnetic_order": "none"}, "notes_on_the_results": {"notes": ["Without the coupling, the valence edge at Γ has three levels within 313 meV. With it, the second pair of levels there lies 185 meV lower than the first, and the third 517 meV lower. The closest fit to one threefold level has a split-off energy of 325 meV. That doesn't count as a value, since levels so far apart may be unrelated, and fit by chance.", "Without the coupling, the conduction edge isn't a threefold level that lies clear of the other bands, so it gets no split-off energy."]}, "run_times": {"this_property": ["r²SCAN+SOC single point with band energies (4 atoms, 108 k-points, with a search for the band edges): 15 s on 4 vCPUs (AMD EPYC)."]}}